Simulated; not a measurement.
{"property": "capture of carriers at a defect's level", "host": "β-Ga₂O₃", "formula": "Ga2O3", "space_group": "C2/m", "defect": "Be on a site of Ga next to N on a site of O", "symbol": "Be_Ga–N_O", "level": "(+1/0)", "lies_on": "site 1 of Ga's 2 kinds (4 O at a mean 1.84 Å in the crystal) and site 3 of O's 3 kinds (3 Ga at a mean 1.87 Å in the crystal)", "method": "Every value is calculated by DFT, and not measured, in our plane-wave PAW DFT code. Each is under its method's name: the screened hybrid HSE06; DD-r²SCAN, which is r²SCAN with a share of 1/ε∞ = 0.265 of unscreened exact exchange; the middle-range hybrid HISS; or plain r²SCAN, whose gap is too narrow. The cell has 170 sites, on r²SCAN's lattice, with one mean-value k-point and smooth cutoffs centred on 510 eV (HSE06 and HISS) and 540 eV (DD-r²SCAN and r²SCAN). Each charge's start came from a search of many sites, shapes and spins in r²SCAN and HSE06, on an earlier build. HSE06 relaxed those starts. To find two states that a downhill path joins, one charge's structure is then given the other charge and relaxed. Each method relaxed both states at those spins, and followed each along the line through the minima, with closed shells kept unpolarised. Lower electronic states were searched for at both minima's structures, and not at the other points. The points take a looser SCF tolerance than the default, which moved a test's energy by under 0.2 meV. Where the carrier leaves its orbital on the defect, the difference of the two curves is extended as a straight line. Levels have Kumagai and Oba's correction (Phys. Rev. B 89, 195205), and count from that method's own band edges. The ions beyond the cell are added, as a second vibration that a point charge displaces, to the relaxation energies, Huang–Rhys factors, light, barriers and cross-sections. Cross-sections follow Alkauskas, Yan and Van de Walle (Phys. Rev. B 90, 075202), on each method's anharmonic curves. All take HSE06's electron–phonon coupling with the bands within 26 meV of the edge, uncorrected for the cell's charge, and a point charge's Sommerfeld factor at HSE06's harmonic mean mass. That analysis is by our own code. There is no spin–orbit coupling, dispersion term, vibrational entropy or narrowing of the gap by vibrations.", "lab_check": {"result": "This kind missed most of the marks that were set before it was compared with measurements. Only its levels passed. The figures are HSE06's, mostly for Si, Ge and GaN, and no gate oxide or silicon nitride was checked.", "levels": "Passed in HSE06 and DD-r²SCAN, and missed in the other two. 55 of 57 were found, and missed by 0.13 eV on average (10% of the gap), and by up to 0.67. DD-r²SCAN's missed by 0.13, HISS's by 0.18 and r²SCAN's by 0.28. Differences within a host missed by 0.14 eV, which is 90% of their mean size, though those over 0.2 eV had the right sign in 93% of pairs. The only three in oxides (Ga₂O₃ and ZnO) were all about 0.4 eV too shallow (34 to 71% of their depth). HSE06's gaps of GaN and AlN are 8% too narrow, and the other hybrids' 5 to 16% too wide. Oxides' gaps may be further off.", "relaxation_energies": "Missed. 20 were too large by 0.17 eV on average (53% of the measured mean), as an offset and not a factor, and the other hybrids' were larger still. In GaN about 0.07 eV of that comes from how the measured ones are defined. Changes within a host were good to 28%, and those over 0.1 eV had the right sign in 96% of pairs. Ten phonon energies were 37% too low, largely as they leave out the ions beyond the cell.", "light": "Missed. All 16 energies were too low, by 0.45 eV on average (17%; DD-r²SCAN's missed by 12% and HISS's by 11%) and by up to 1.3 in ZnO, though changes over 0.2 eV within a host all had the right sign. Ten widths in GaN were within 11% on average, but their order was unreliable.", "cross_sections": "Missed badly. 30 of 44 got a value. The 16 that release under three times their relaxation energy were off by a median factor of 10, and by up to 10⁵. The other 14 were off by a median factor of about 6,000, and by up to 10¹⁰ or more, nearly all too low, as were all 7 at attractive centres.", "barriers": "Missed. The cross-sections' own had a value for only 11, which missed by 0.02 eV on average, or as much as their size. Of the 16 classical barriers on the curves, 8 were under 0.1 eV, and the rest were 0.12 to 2.3 eV. So a high barrier or a small cross-section here doesn't show that the real capture is slow."}, "known_error": "A random sample, of 69 levels of 25 defects, was repeated in HSE06 in a cell about twice as large, at one k-point. In gaps over 2 eV the levels moved by 0.3% of the gap on average, the relaxation energies by 1.5% of their mean and the barriers by 5% of theirs. In narrower gaps those were 1.3%, 7% and 27%, the last mostly in a few cases. Cross-sections typically moved under twofold, but at worst by over 10⁵ (in Ge). By the later, fuller set of those repeats, about one in nine distances between the minima, and one in seven Huang–Rhys factors, moved by 10% or more. Searching 26 crossings in all coordinates changed their barriers by about 20% of their mean, and lowered 5 by over 0.1 eV. In a small cell, VASP's HSE06 repeated 172 sums of the two relaxation energies to 0.3% of their mean in the wider gaps, and to 0.5% in the narrower. In one more it ended in another electronic state, and was 55% higher. A barrier that rests on an extended curve is rough. Searching 61 defects again, with three times the random moves, found a lower state at 7 of their 183 stable charges (4%).", "definitions": "Q is the mass-weighted distance along the straight line from the higher charge's minimum (x = 0) to the lower's (x = 1). A charge's relaxation energy is its energy at the other's structure above its own minimum. Its phonon energy is from the cell's curvature along Q about that minimum, and its Huang–Rhys factor counts the phonons in its relaxation. A barrier on the curves is the least classical energy at which the two states meet, with the carrier at its band's edge. Tunnelling or a crossing off the line can make a real activation energy far lower, and a repulsive centre's field adds to it. Marcus's is (released − λ)²/4λ, for the mean relaxation energy λ, where the two are within twofold. A capture is inverted if it releases more than the final charge's relaxation energy. Light's energies are vertical ones, between the level and that band's edge. They're given where they lie in the gap and both charges keep the carrier on the defect, and don't show that it glows. A width is at half height, for a Gaussian. It takes one vibration along the line for all those in the cell, and so is narrower than they would give wherever soft and stiff ones both take part. A cross-section is for direct capture by many phonons alone, into one final structure, and is the coefficient over √(3kT/m), with the density-of-states mass. It leaves out capture through excited or hydrogen-like states, other vibrations, Auger capture and light, so a real one can be far larger. The carrier is taken to be in its band, though many oxides trap holes by themselves. A host's atom between the sites, with an empty site beside it, has sometimes just swung aside by about 1 Å, with its bonds whole. A small v is a vacancy.", "notes_with_values_in_HSE06_unless_they_name_another_method": ["In this host HSE06 traps a hole with no defect, about 0.24 eV from its band's edge. So a defect binds one only by as much as its level is deeper than that.", "Some of these results are doubtful; see the notes after them."], "band_gap_eV": {"HSE06": 4.21, "DD-r²SCAN": 5.54, "HISS": 5.39, "r²SCAN": 3.02}, "level_above_valence_band_eV": {"HSE06": 2.49, "DD-r²SCAN": 3.32, "HISS": 3.26, "r²SCAN": 1.54}, "distance_between_the_minima_u½Å": {"HSE06": 5.69, "DD-r²SCAN": 5.86, "HISS": 6.01, "r²SCAN": 5.38}, "longest_move_of_an_atom_Å": {"HSE06": 0.71, "DD-r²SCAN": 0.74, "HISS": 0.75, "r²SCAN": 0.68}, "part_of_each_relaxation_energy_from_ions_beyond_the_cell_eV": 0.3, "states": [{"charge": 1, "net_spin_μB": 1, "structure_in_HSE06": "One Be lies 0.64 Å from a 4-fold site of Ga, with 2 O at 1.53 to 1.54 Å and 1 N at 1.62 Å. One N lies between the sites, with 1 O at 1.33 Å, 1 Be at 1.62 Å and 1 Ga at 1.95 Å. A 3-fold site of O is empty, 2.07 Å from the Be and 1.05 Å from the N. Those two atoms are 1.62 Å apart. Of the host's other atoms, these have drawn apart: O–Ga from 1.94 to 2.70 Å.", "relaxation_is_a_rough_one_from_an_extended_curve_in": "r²SCAN", "relaxation_energy_eV": {"HSE06": 1.85, "DD-r²SCAN": 2.03, "HISS": 2.11, "r²SCAN": 1.61}, "phonon_energy_meV": {"HSE06": 24, "DD-r²SCAN": 24, "HISS": 24, "r²SCAN": 24}, "Huang_Rhys_factor": {"HSE06": 69.0, "DD-r²SCAN": 74.0, "HISS": 79.0, "r²SCAN": 58.0}}, {"charge": 0, "net_spin_μB": 0, "structure_in_HSE06": "One O lies between the sites, with 1 N at 1.53 Å, 1 Be at 1.65 Å, 1 Ga at 2.03 Å and 2 O at 2.55 to 2.62 Å. One Be lies 0.40 Å from a 4-fold site of Ga, with 3 O at 1.60 to 1.65 Å and 1 N at 1.66 Å. One N lies 0.35 Å from a 3-fold site of O, with 1 O at 1.53 Å, 1 Be at 1.66 Å and 2 Ga at 1.88 to 2.05 Å. A 3-fold site of O is empty, 1.09 Å from the O, 2.21 Å from the Be and 2.60 Å from the N.", "relaxation_energy_eV": {"HSE06": 2.22, "DD-r²SCAN": 2.29, "HISS": 2.32, "r²SCAN": 2.05}, "phonon_energy_meV": {"HSE06": 38, "DD-r²SCAN": 38, "HISS": 39, "r²SCAN": 38}, "Huang_Rhys_factor": {"HSE06": 54.0, "DD-r²SCAN": 56.0, "HISS": 56.0, "r²SCAN": 50.0}}], "electron_capture": {"reaction": "Be_Ga–N_O(+1) + e⁻ → Be_Ga–N_O(0)", "centre": "attractive", "energy_released_eV": {"HSE06": 1.71, "DD-r²SCAN": 2.22, "HISS": 2.14, "r²SCAN": 1.48}, "barrier_on_the_curves_eV": {"HSE06": 0.05, "DD-r²SCAN": 0.0, "HISS": 0.01, "r²SCAN": 0.07}, "Marcus's_barrier_eV": {"HSE06": 0.01, "DD-r²SCAN": 0.0, "HISS": 0.0, "r²SCAN": 0.02}, "absorbed_light_that_frees_the_carrier_eV": {"HSE06": 3.57, "DD-r²SCAN": 4.25, "HISS": 4.25}, "doubts_on_the_cross_section": "With the coupling at Be_Ga–N_O(+1) instead, HSE06 gives 3.8e-15 cm². An attractive centre often captures much faster through its hydrogen-like states.", "direct_multiphonon_cross_section_at_300_K_cm²": {"HSE06": 2.7e-16, "DD-r²SCAN": 1.7e-15, "HISS": 1.4e-15, "r²SCAN": 1.1e-16}, "its_range_among_the_hybrids_in_decades": 0.8, "in_HSE06": {"coupling_eV_per_u½Å": 0.0024, "coupling_taken_at": "Be_Ga–N_O(0)", "Sommerfeld_factor_at_300_K": 7.7, "coefficient_at_300_K_cm³_per_s": 6e-09, "cross_section_cm²": {"150 K": 3e-16, "450 K": 2.3e-16}, "its_activation_energy_near_300_K_eV": -0.01}}, "hole_capture": {"reaction": "Be_Ga–N_O(0) + h⁺ → Be_Ga–N_O(+1)", "centre": "neutral", "energy_released_eV": {"HSE06": 2.49, "DD-r²SCAN": 3.32, "HISS": 3.26, "r²SCAN": 1.54}, "barrier_rests_on_an_extended_curve_in": "r²SCAN", "barrier_on_the_curves_eV": {"r²SCAN": 0.0}, "Marcus's_barrier_eV": {"HSE06": 0.03, "DD-r²SCAN": 0.16, "HISS": 0.12, "r²SCAN": 0.01}, "emitted_light_eV": {"HSE06": 0.64, "DD-r²SCAN": 1.3, "HISS": 1.14}, "its_width_at_0_K_eV": {"HSE06": 0.49, "DD-r²SCAN": 0.5, "HISS": 0.51}, "doubts_on_the_cross_section": "With the coupling at Be_Ga–N_O(0) instead, HSE06 gives 6e-17 cm². A value over 1.1e-14 cm² passes what s-wave scattering allows at 300 K, so it only shows that the capture is very fast.", "direct_multiphonon_cross_section_at_300_K_cm²": {"HSE06": 1.6e-15, "DD-r²SCAN": 4.7e-19, "HISS": 6.5e-18, "r²SCAN": 4e-14}, "its_range_among_the_hybrids_in_decades": 3.5, "in_HSE06": {"coupling_eV_per_u½Å": 0.017, "coupling_taken_at": "Be_Ga–N_O(+1)", "Sommerfeld_factor_at_300_K": 1.0, "coefficient_at_300_K_cm³_per_s": 9.5e-09, "cross_section_cm²": {"150 K": 1.4e-15, "450 K": 2e-15}, "its_activation_energy_near_300_K_eV": 0.01}}, "agreement_between_methods": {"the_level_lies": {"in the gap's upper half": "HSE06, DD-r²SCAN, HISS and r²SCAN"}, "the_lower_barrier_on_the_curves_is": {"the electron's": "HSE06, DD-r²SCAN and HISS", "the hole's": "r²SCAN"}, "the_electron's_capture_is": {"not inverted": "HSE06, DD-r²SCAN, HISS and r²SCAN"}, "the_hole's_capture_is": {"inverted": "HSE06, DD-r²SCAN and HISS", "not inverted": "r²SCAN"}, "range_of_λ_among_the_hybrids_as_percent_of_its_mean": 9}, "atoms_in_HSE06": {"orbital_that_takes_the_carrier": "By Löwdin's projections at x = 0.5 and one k-point, which can make like atoms differ, it has 50% on N1 (mostly p), 29% on O1 (mostly p) and 5% on Ga2 (mostly p), and 1% on the half of the atoms that is furthest from the defect.", "bonds_and_near_distances_that_change_most_Å_from_+1_to_0": ["Ga2–N1 3.045 → 2.047", "O1–Be1 2.173 → 1.647", "Ga2–O6 1.892 → 2.096", "O1–N1 1.335 → 1.530", "Ga2–O5 2.033 → 2.134", "Ga3–O7 1.976 → 2.077"], "columns": "atom | place at x = 0, in Å from the defect's middle | move to x = 1, in Å | moments at x = 0 and 1, in μB | Bader charges likewise", "nearest_atoms": ["Be1 | -0.43 1.03 0.40 | 0.04 -0.16 -0.21 | 0.02 0.00 | 1.74 1.74", "N1 | -0.15 -0.29 -0.50 | 0.55 -0.26 0.36 | 0.56 0.00 | -0.67 -1.08", "O1 | -0.60 0.26 -1.63 | 0.36 -0.06 0.32 | 0.30 0.00 | -0.77 -0.99", "O2 | 0.49 2.24 0.20 | 0.02 -0.03 0.00 | 0.00 0.00 | -1.47 -1.45", "O3 | -1.74 0.88 1.21 | 0.03 -0.06 -0.08 | 0.01 0.00 | -1.48 -1.47", "Ga1 | -0.55 -2.18 -0.31 | 0.08 -0.02 0.12 | 0.03 0.00 | 1.92 1.92", "Ga2 | 2.71 -0.74 0.45 | -0.31 0.04 -0.14 | 0.01 0.00 | 2.00 1.97", "O4 | 2.76 0.73 -0.73 | 0.13 0.08 -0.05 | 0.01 0.00 | -1.32 -1.33", "Ga3 | -0.50 -0.90 -3.21 | 0.05 0.05 0.18 | 0.01 0.00 | 2.05 2.04", "O5 | 2.33 -2.21 1.80 | -0.05 -0.03 -0.02 | 0.00 0.00 | -1.34 -1.34", "O6 | 4.48 -0.74 1.11 | -0.14 0.00 -0.03 | 0.00 0.00 | -1.35 -1.34", "O7 | -0.36 -2.30 -4.60 | 0.01 0.02 0.06 | 0.00 0.00 | -1.35 -1.35"]}, "curves_in_HSE06": {"columns": "x | Q in u½Å | the cell's energy in eV above its own minimum, of Be_Ga–N_O(+1) | of Be_Ga–N_O(0). Brackets mark a point that the curve leaves out, as one charge's electrons are changing their state there or before it, and a dash one that wasn't obtained.", "points": ["-0.93 | -5.31 | 2.601 | (5.555)", "-0.70 | -4.00 | 1.412 | (4.351)", "-0.48 | -2.75 | 0.625 | (3.422)", "-0.27 | -1.54 | 0.181 | 2.697", "0.00 | 0.00 | 0.000 | 1.921", "0.17 | 0.95 | 0.056 | 1.489", "0.33 | 1.90 | 0.206 | 1.093", "0.50 | 2.84 | 0.428 | 0.724", "0.67 | 3.79 | 0.713 | 0.387", "0.83 | 4.74 | 1.074 | 0.119", "1.00 | 5.69 | 1.554 | 0.000", "1.19 | 6.78 | 2.379 | 0.255", "1.28 | 7.30 | (2.952) | 0.639", "1.39 | 7.92 | (3.902) | 1.456", "1.49 | 8.49 | – | 2.667"]}, "host_crystal": {"primitive_cell_Å": ["0.0000 3.0398 0.0000", "-1.3888 0.0000 5.6410", "6.1283 -1.5199 0.0022"], "supercell_matrix": [[-2, -2, -1], [-4, 1, 0], [1, -1, -2]], "nearest_image_Å": 12.6, "means_over_directions_in_r²SCAN": {"optical_permittivity": 3.78, "static_permittivity": 11.0, "mean_longitudinal_optical_phonon_meV": 80}, "masses_of_one_band_and_valley_in_HSE06": {"electron": {"density_of_states": 0.27, "harmonic_mean": 0.27}, "hole": {"density_of_states": 3.7, "harmonic_mean": 3.6}}}, "notes_on_the_results": {"notes_with_values_in_HSE06_unless_they_name_another_method": ["This Be_Ga–N_O(+1) lies 0.16 eV above the lowest that was found at that charge, which lies on site 1 of Ga's 2 kinds (4 O at a mean 1.84 Å in the crystal) and site 1 of O's 3 kinds (3 Ga at a mean 1.91 Å in the crystal) and is no longer the defect as it's named. The level between the two charges' lowest states, which needs a change of site, is at 2.34 eV from the valence band's edge.", "In Be_Ga–N_O(+1), N has left its site.", "This Be_Ga–N_O(0) lies 0.31 eV above the lowest that was found at that charge, and so is metastable. The level between the two charges' lowest states, which needs a change of site, is at 2.34 eV from the valence band's edge.", "Be_Ga–N_O(0) is never the lowest charge if another defect of the same atoms counts at +1 (a negative U), by at least 0.17 eV: +1 and -1 are equal at 2.17 eV from the valence band's edge, though their lowest states and its own aren't all on one kind of site.", "In HSE06, DD-r²SCAN, HISS and r²SCAN an atom moves by over 0.6 Å, so one straight vibration describes the change only roughly."]}, "run_times": ["HSE06 relaxation and search for lower electronic states in our DFT code, 4 runs (170 atoms): 22 to 37 s each on one H100.", "HSE06 in our DFT code: both charges' relaxations, the points of both curves, and the searches for lower electronic states (170 atoms): 246 s on one H100.", "HSE06 relaxation of the perfect supercell, and band edges in the primitive cell, in our DFT code (170 atoms): 19 s on one H200.", "HSE06 electron–phonon couplings with the band edges in our DFT code (170 atoms): 165 s on one H100.", "DD-r²SCAN in our DFT code: both charges' relaxations, the points of both curves, and the searches for lower electronic states (170 atoms): 316 s on one H100.", "DD-r²SCAN relaxation of the perfect supercell, and band edges in the primitive cell, in our DFT code (170 atoms): 17 s on one H200.", "HISS in our DFT code: both charges' relaxations, the points of both curves, and the searches for lower electronic states (170 atoms): 312 s on one H100.", "HISS relaxation of the perfect supercell, and band edges in the primitive cell, in our DFT code (170 atoms): 51 s on one H200.", "r²SCAN in our DFT code: both charges' relaxations, the points of both curves, and the searches for lower electronic states (170 atoms): 1,153 s on 32 vCPUs (Intel Xeon 6975P-C).", "r²SCAN relaxation of the perfect supercell, and band edges in the primitive cell, in our DFT code (170 atoms): 20 s on 32 vCPUs (AMD EPYC)."]}